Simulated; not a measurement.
{"formula": "C5H5CdCl3N4", "space_group": "P2_1/c", "property": "band gap", "method": {"name": "HSE06, without phonons or spin–orbit coupling, but for the values that name the coupling", "program": "dft"}, "notes": ["Coordinates of k are in the reciprocal axes of the conventional cell."], "structure": {"cell": {"a": 11.683, "b": 12.344, "c": 6.648, "beta": 96.81}, "sites": [["Cd", "4e", 0.1751, 0.2456, 0.4495], ["C", "4e", 0.139, 0.6053, 0.8102], ["C", "4e", 0.1926, 0.6487, 0.9928], ["C", "4e", 0.2045, 0.5798, 0.6594], ["C", "4e", 0.365, 0.638, 0.8832], ["C", "4e", 0.4972, 0.6054, 0.6858], ["N", "4e", 0.3057, 0.6657, 0.0316], ["N", "4e", 0.3189, 0.5985, 0.6992], ["N", "4e", 0.4012, 0.5789, 0.5747], ["N", "4e", 0.4796, 0.6412, 0.8729], ["H", "4e", 0.047, 0.5915, 0.7886], ["H", "4e", 0.1407, 0.67, 0.1118], ["H", "4e", 0.1739, 0.5457, 0.5129], ["H", "4e", 0.4184, 0.098, 0.8635], ["H", "4e", 0.4586, 0.1635, 0.5112], ["Cl", "4e", 0.0303, 0.1609, 0.1631], ["Cl", "4e", 0.1879, 0.0873, 0.7091], ["Cl", "4e", 0.3372, 0.1665, 0.2425]], "relaxed_in": "r²SCAN+rVV10", "starting_structure": "a measured one from the Crystallography Open Database"}, "values": {"band_gap_eV": 4.31, "gap_type": "direct", "valence_top_at": "zone-boundary point k = (0.5, 0, 0)", "conduction_bottom_at": "zone-boundary point k = (0.5, 0, 0)", "least_direct_gap_eV": 4.31, "band_gap_with_spin_orbit_eV": 4.31}, "ground_state": {"method": "r²SCAN+rVV10", "program": "dft", "energy_above_hull_meV_per_atom": 219, "band_gap_eV": 3.41, "magnetic_order": "none"}, "notes_on_the_results": {"notes": ["Spin–orbit coupling doesn't change the gap in r²SCAN on this structure, and so is taken not to change HSE06's."], "on_the_method": {"known_error": "In our tests on ten ionic halides to which it gave 4 to 6 eV, HSE06 was 1.1 to 2.6 eV narrower than the measured band gap."}}, "run_times": {"this_property": ["HSE06 single point with band energies (72 atoms, 6 k-points, bands at 6 k-points): 43 s on 32 vCPUs (AMD EPYC).", "r²SCAN single point, 2 runs (72 atoms): 10 s (12 k-points) and 23 s (54 k-points) on 16 vCPUs (AMD EPYC).", "r²SCAN single point with band energies, 3 runs (72 atoms, 12 k-points): from 16 s (bands at 11 k-points) to 43 s (bands at 55 k-points) on 16 vCPUs (AMD EPYC), summing to 78 s.", "r²SCAN+SOC single point with band energies (72 atoms, 12 k-points, with a search for the band edges over many further k-points): 62 s on 16 vCPUs (AMD EPYC).", "Together these used 69 vCPU-minutes.", "Of these, the runs added for a study of the band edges with spin–orbit coupling (methods run: r²SCAN, r²SCAN+SOC) used 46 vCPU-minutes.", "A calculation may also rest on runs that weren't added for it."]}}